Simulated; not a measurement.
{"formula": "Ta2CoP", "space_group": "P2_1/m", "property": "plasma frequency and Fermi velocity", "method": {"name": "r²SCAN", "program": "The DFT code and BoltzTraP2 26.3.1", "known_error": "In our tests on 28 metals, its plasma frequencies missed the measured ones by 13% in the median and were mostly too high, most of all in the magnets Fe and FeSn, at 1.7 and 2.6 times the measured."}, "notes": ["BoltzTraP2 interpolated the bands from 1332 irreducible k-points. The sums over the Fermi surface are at 300 K, without spin–orbit coupling. The plasma frequency is Drude's, unscreened. All electrons are taken to have one mean free path λ, which isn't calculated. Correlations that make electrons heavier are left out.", "These are the figures of the magnetic order that is given, and can change much with that order.", "The remaining notes are on the crystal's structure and ground state.", "r²SCAN puts the magnetic metals Cr, Fe and Co too low in energy beside many of their compounds, so one that has been made can seem unstable, most of all where that element is among its competing phases."], "caution": "The crystal's structure or ground state is in some doubt; see the notes after the results.", "structure": {"cell": {"a": 4.935, "b": 3.489, "c": 7.046, "beta": 110.25}, "sites": [["Ta", "2e", 0.2248, 0.25, 0.4257], ["Ta", "2e", 0.7273, 0.25, 0.9258], ["Co", "2e", 0.1456, 0.25, 0.7921], ["P", "2e", 0.6425, 0.25, 0.2869]], "relaxed_in": "r²SCAN", "starting_structure": "a calculated one, made by putting other elements into a structure from the Materials Project or the Crystallography Open Database and relaxing it with the learned potential PET-OMat"}, "values": {"plasma_frequency_eV": 3.12, "rms_fermi_velocity_1e5_m_per_s": 3.43, "resistivity_times_mean_free_path_1e-16_ohm_m2": 18.6, "lowest_plasma_frequency_eV": 2.53, "highest_plasma_frequency_eV": 3.94, "resistivity_times_mean_free_path_along_best_axis_1e-16_ohm_m2": 11.8, "resistivity_times_mean_free_path_along_worst_axis_1e-16_ohm_m2": 27.7, "spin_polarisation_of_current_percent": 24}, "ground_state": {"method": "r²SCAN", "program": "dft", "energy_above_hull_meV_per_atom": 21, "magnetic_order": "ferromagnetic", "kind_of_order_is_decided_in_this_method": false}, "notes_on_the_results": {"notes": ["The plasma frequency is 3.94 eV along b, 2.69 at 2° from the normal to the bc plane and 2.53 at 2° from c, with a root mean square of 3.12.", "The resistivity times λ is 11.8 × 10⁻¹⁶ Ω m² along b, 24.5 at 6° from the normal to the bc plane and 27.7 at 6° from c, with a harmonic mean of 18.6.", "The mean plasma frequency is 2.45 eV for the majority spin and 1.93 eV for the minority spin, which add in squares. In these sums the two spins have 0.25 and 0.20 states per eV and atom, with root-mean-square velocities of 3.62 and 3.18 × 10⁵ m/s. With one relaxation time, the current's spin polarisation is 24%, in favour of the majority spin.", "The remaining notes are on the crystal's structure and ground state.", "The magnetic order is undecided, since the lowest states are too close to rank with confidence. DFT often gives a metal weak moments that the real one lacks, so this one's may not be real."]}, "run_times": {"this_property": ["r²SCAN single point with band energies, 6 runs (8 atoms, 768 k-points, spin-polarised): from 18 s (bands at 180 k-points) to 36 s (bands at 320 k-points) on 16 vCPUs, summing to 3.0 min.", "BoltzTraP2, band interpolation and Boltzmann transport, 3 runs (8 atoms): from 4 s (10 bands, 180 irreducible k-points) to 10 s (11 bands, 1,332 irreducible k-points) on 4 vCPUs (AMD EPYC), summing to 19 s.", "Together these used 49 vCPU-minutes."]}}